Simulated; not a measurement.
{"formula": "BaPdSn2", "space_group": "R-3m", "property": "orbital make-up of the electronic states", "method": {"name": "r²SCAN, with Löwdin's projections of the states", "program": "our DFT code", "known_error": "In our tests on 61 crystals, our DFT code and VASP agreed within 0.05 eV on a centre and 1 point on a share nine times in ten, but another choice of orbitals often changes a share by 10 to 60% of itself, and typically moves a centre by 0.1 eV, or by 0.3 for an early metal's d and 0.7 for a metal's p."}, "notes": ["Our DFT code projects the states on free atoms' orbitals, made orthogonal by Löwdin's method, and our own script averages over energy, so counts and shares are approximate.", "A shell's centre is the mean energy of the middle 80% of its filled states, over all its element's atoms, and its marks are the means around their 10% and 90% points. Its count includes its share of the bonds, so a formally empty shell has one too.", "Energies are from the Fermi level, and states are counted down to −12 eV, or −17 for Ba 5p, Sn 5s and Sn 5p. A shell may have gaps between its marks, so its centre is a mean and needn't be a level. Weight in a distant band can pull a mark far out, and the centre too.", "Densities of states are of both spins, and are converged to about 5%, except beside narrow peaks and in dips. Those at the Fermi level are averaged over about 0.1 eV, so beside a steep edge they take in its tail.", "The rest of the states lies in shells that aren't named, such as most elements' outer s, or in no orbital, as between the atoms. Most metals' empty p shells aren't projected on, so their neighbours' counts and shares take in part of that weight.", "The empty d shell of Ba is projected on for the shares, and not for the counts.", "The d shell of Ba is wide enough to take in part of the neighbours' states, so its weight at the Fermi level can be too high.", "These states are calculated without spin–orbit coupling, which would split Ba 5p and Sn 5p."], "values": {"filled_shells": {"Ba 5p": {"electrons_per_atom": 6.0, "centre_eV": -13.99, "lower_mark_eV": -14.1, "upper_mark_eV": -13.7}, "Pd 4d": {"electrons_per_atom": 9.4, "centre_eV": -3.18, "lower_mark_eV": -4.6, "upper_mark_eV": -1.9}, "Sn 5s": {"electrons_per_atom": 1.5, "centre_eV": -7.26, "lower_mark_eV": -9.5, "upper_mark_eV": -2.6}, "Sn 5p": {"electrons_per_atom": 3.0, "centre_eV": -2.54, "lower_mark_eV": -6.5, "upper_mark_eV": -0.7}}, "states_at_the_fermi_level_per_eV_per_atom": 0.36, "mean_states_per_eV_per_atom_in_ranges_from_the_fermi_level": {"−1.5 to 0 eV": 0.57, "−0.3 to 0 eV": 0.37, "0 to 0.3 eV": 0.35, "0 to 1.5 eV": 0.34}, "shares_at_the_fermi_level_percent": {"Sn 5p": 45, "Ba 5d": 38, "Pd 4d": 8, "Sn 5s": 2, "the rest": 7}, "states_at_the_fermi_level_per_eV_per_atom_of_its_element": {"Ba 5d": 0.53, "Pd 4d": 0.12, "Sn 5s": 0.016, "Sn 5p": 0.32}}, "structure": {"cell": {"a": 4.579, "c": 19.005}, "sites": [["Ba", "3a", 0, 0, 0], ["Pd", "3b", 0, 0, 0.5], ["Sn", "6c", 0, 0, 0.211]], "relaxed_in": "r²SCAN", "starting_structure": "a calculated one from the Alexandria database"}, "ground_state": {"method": "r²SCAN", "program": "our DFT code", "energy_above_hull_meV_per_atom": 11, "magnetic_order": "none"}, "notes_on_the_results": {"notes": ["Within 1.5 eV of the Fermi level the density of states, per eV and atom and averaged over about 0.1 eV, is highest (0.95) at −1.00 eV. It stays above half of that from −1.83 to −0.73 eV, which reaches beyond those 1.5 eV. Within 1.5 eV of the Fermi level it is lowest (0.23) at −0.45 eV.", "The remaining notes are on the crystal's structure and ground state.", "The crystal lies 11 meV per atom above another structure of this formula, one built by analogy with a form of CaPdSn₂, in space group Cmcm."]}, "run_times": {"this_property": ["Our DFT code, r²SCAN single point with density of states, 2 runs (4 atoms, 9×9×9 k-mesh, 17×17×17 k-mesh for the density of states): 6 to 18 s each on 16 vCPUs.", "Of these, the runs added for the analysis of the shells (methods run: r²SCAN) used 4.8 vCPU-minutes.", "Of these, the runs added for the analysis of the Fermi level (methods run: r²SCAN) used 96 vCPU-seconds.", "A calculation may also rest on runs that weren't added for it."]}}